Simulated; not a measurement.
{"formula": "Sc3Zn2Ga3", "space_group": "Cmcm", "property": "plasma frequency and Fermi velocity", "method": {"name": "r²SCAN", "program": "The DFT code and BoltzTraP2 26.3.1", "known_error": "In our tests on 28 metals, its plasma frequencies missed the measured ones by 13% in the median and were mostly too high, most of all in the magnets Fe and FeSn, at 1.7 and 2.6 times the measured."}, "notes": ["BoltzTraP2 interpolated the bands from 2320 irreducible k-points. The sums over the Fermi surface are at 300 K, without spin–orbit coupling. The plasma frequency is Drude's, unscreened. All electrons are taken to have one mean free path λ, which isn't calculated. Correlations that make electrons heavier are left out.", "These are the figures of the magnetic order that is given, and can change much with that order."], "caution": "The crystal's structure or ground state is in some doubt; see the notes after the results.", "values": {"plasma_frequency_eV": 2.67, "rms_fermi_velocity_1e5_m_per_s": 3.56, "resistivity_times_mean_free_path_1e-16_ohm_m2": 26.1, "lowest_plasma_frequency_eV": 2.12, "highest_plasma_frequency_eV": 2.98, "resistivity_times_mean_free_path_along_best_axis_1e-16_ohm_m2": 21.0, "resistivity_times_mean_free_path_along_worst_axis_1e-16_ohm_m2": 40.6, "spin_polarisation_of_current_percent": 5}, "structure": {"cell": {"a": 4.146, "b": 10.136, "c": 13.697}, "sites": [["Sc", "4c", 0, 0.1458, 0.25], ["Sc", "8f", 0, 0.4193, 0.1145], ["Zn", "8f", 0, 0.2872, 0.5991], ["Ga", "4c", 0, 0.8573, 0.25], ["Ga", "8f", 0, 0.1084, 0.043]], "relaxed_in": "r²SCAN", "starting_structure": "a calculated one from the Alexandria database"}, "ground_state": {"method": "r²SCAN", "program": "dft", "energy_above_hull_meV_per_atom": 48, "magnetic_order": "ferromagnetic", "kind_of_order_is_decided_in_this_method": false}, "notes_on_the_results": {"notes": ["The plasma frequency is 2.98 eV along a, 2.83 along b and 2.12 along c, with a root mean square of 2.67.", "The resistivity times λ is 21.0 × 10⁻¹⁶ Ω m² along a, 23.4 along b and 40.6 along c, with a harmonic mean of 26.1.", "The mean plasma frequency is 1.93 eV for the majority spin and 1.84 eV for the minority spin, which add in squares. In these sums the two spins have 0.24 and 0.15 states per eV and atom, with root-mean-square velocities of 3.30 and 3.95 × 10⁵ m/s. With one relaxation time, the current's spin polarisation is 5%, in favour of the majority spin.", "The remaining notes are on the crystal's structure and ground state.", "The magnetic order is undecided, since the lowest states are too close to rank with confidence. DFT often gives a metal weak moments that the real one lacks, so this one's may not be real."]}, "run_times": {"this_property": ["r²SCAN single point with band energies, 12 runs (16 atoms, 300 k-points, spin-polarised): from 33 s (bands at 60 k-points) to 96 s (bands at 773 k-points) on 16 vCPUs (AMD EPYC), summing to 13 min.", "BoltzTraP2, band interpolation and Boltzmann transport, 5 runs (16 atoms): from 4 s (23 bands, 60 irreducible k-points) to 49 s (24 bands, 2,320 irreducible k-points) on 4 vCPUs (AMD EPYC), summing to 71 s.", "Together these used 3.7 vCPU-hours."]}}